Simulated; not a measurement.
{"formula": "TaCrB4", "space_group": "P6/mmm", "property": "electric field gradients and quadrupole couplings", "method": {"name": "r²SCAN", "program": "dft", "known_error": "In our tests on 74 crystals, none a known magnet or with a U, 83 quadrupole couplings lay typically 10% from the measured ones, but small ones can be far off, and in four salts with nearly degenerate d orbitals Fe's Mössbauer splittings were mostly 1.6 to 3 times too large."}, "notes": ["The gradients are for atoms at rest. Vzz is the tensor's principal value of largest size. A coupling is the size of eQVzz/h, for the isotope's tabulated quadrupole moment Q (Stone, IAEA, INDC(NDS)-0833, 2021).", "Spin–orbit coupling is left out, which can move the gradients at and beside Ta. In our tests it moved some heavy elements' by next to nothing, and Bi's in Bi₂Se₃ by over half.", "The gradients are those of the magnetic state, whose order, uneven filling of the orbitals or slight distortion can give a site a gradient or an asymmetry that the structure's symmetry forbids. Where it makes a site's atoms differ, the largest is given. An NQR line leaves out the hyperfine field of that order, which would split it.", "The remaining notes are on the crystal's structure and ground state.", "r²SCAN puts the magnetic metals Cr, Fe and Co too low in energy beside many of their compounds, so one that has been made can seem unstable, most of all where that element is among its competing phases.", "r²SCAN can give a metal moments that are too large, or that the real one lacks, and can choose the wrong order."], "caution": "Some of these results are doubtful; see the notes after them.", "structure": {"cell": {"a": 3.041, "c": 6.433}, "sites": [["Ta", "1a", 0, 0, 0], ["Cr", "1b", 0, 0, 0.5], ["B", "4h", "1/3", "2/3", 0.2618]], "relaxed_in": "r²SCAN", "starting_structure": "a calculated one from the Materials Project"}, "values": {"sites": {"Ta": {"Vzz_1e21_V_per_m2": 9.45, "asymmetry": 0.0, "isotope": "181Ta", "quadrupole_coupling_size_MHz": 724, "highest_NQR_line_MHz": 155}, "Cr": {"Vzz_1e21_V_per_m2": 3.26, "asymmetry": 0.0, "isotope": "53Cr", "quadrupole_coupling_size_MHz": 11.8, "highest_NQR_line_MHz": 5.91}, "B": {"Vzz_1e21_V_per_m2": 0.36, "asymmetry": 0.0, "Vzz_axis": "along c", "isotope": "11B", "quadrupole_coupling_size_MHz": 0.356, "highest_NQR_line_MHz": 0.178}}}, "ground_state": {"method": "r²SCAN", "program": "dft", "energy_above_hull_meV_per_atom": 7, "magnetic_order": "antiferromagnetic"}, "notes_on_the_results": {"notes": ["By Löwdin's projections, B's p orbital along the axis of Vzz holds 0.90 electrons, and the two across it 0.87 each on average. These counts move charge from anions to cations, so they compare only between sites with like neighbours, and to about 0.03 electron. In our tests an imbalance of under 0.2 electron followed the gradient poorly.", "At Ta and Cr, a coarser mesh of k-points may change the gradient by up to a quarter, or by 0.04 × 10²¹ V/m² where it is small."]}, "run_times": {"this_property": ["r²SCAN single point with electric field gradients, 2 runs (12 atoms, spin-polarised): 9 s (1,024 k-points) and 11 s (2,205 k-points) on 16 vCPUs (AMD EPYC).", "r²SCAN single point (12 atoms, 1,024 k-points, spin-polarised): 11 s on 16 vCPUs (AMD EPYC).", "Together these used 8.3 vCPU-minutes."]}}